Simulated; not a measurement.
{"formula": "Cu(IO3)(OH)", "space_group": "Pnma", "property": "lattice thermal conductivity", "of": {"temperature_K": 300}, "method": {"name": "the phonons' Boltzmann equation with three-phonon, four-phonon and isotope scattering but none by spins, and wave-like tunnelling between branches, on forces from r²SCAN+rVV10", "program": "The DFT code, and phono3py 4.13, with our own scripts for the force constants, the four-phonon rates and the isotopes' scattering", "known_error": "In our test of r²SCAN+rVV10 near 300 K on 14 crystals of layers or chains, and none of molecules, it was typically a factor of 1.4 from the measured value, and mostly too high. None of those was a metal or a magnet, or held hydrogen. Our first tests had four-phonon rates from the quartic constants alone. With this record's method, on r²SCAN's or r²SCAN+rVV10's forces from the DFT code, 68 crystals' conductivities near 300 K lay a median of 12% above their measured values, and missed them by a factor of 1.3 on average. Most of those have no molecular ion."}, "notes": ["The conductivity is a mean over directions, for the perfect lattice as it is at 0 K, whether or not that survives to this temperature.", "The force constants were fitted to the forces in 50 randomly displaced supercells, with Born charges found by perturbation theory with PBEsol+U, on the crystal as relaxed in that, with a U of 7 eV on Cu.", "Across weak bonds the value is the least sure: in three layered crystals, other random supercells moved it by 11 to 24%, and the ratio of the best direction to the worst by up to 37%.", "The forces are those of the antiferromagnetic state that was calculated, at 0 K. Heat that the spins carry is left out, and so is their scattering of phonons. That scattering would lower the lattice's part, above all where the spins are disordered. In our test at 300 K, MnF₂, MnO and MnTe, and NiO and Fe₂O₃ with a U, came out at 0.7 to 1.4 times their measured conductivities, but Cr₂O₃ at 3.4 times.", "The strongest bonds set the cubic forces' share, which says little of a loosely held atom.", "The carriers' medians are weighted by the heat that each mode carries, and that of the free path needn't be the product of the other two. These medians follow whichever modes still carry the heat, so more scattering can raise them.", "The carriers' speed along a direction is only its part that way, and the figures that name no direction are of the mean.", "Branches are counted from the lowest at each wavevector.", "The phonons' mesh has 189 wavevectors, and a listed mode's share of the heat is that of all its equivalent wavevectors together. The modes nearest Γ also stand for the longer waves that the mesh misses, so their shares, and those of the lowest frequencies, depend on the mesh.", "Tunnelling between branches is in the conductivity, and is left out of the shares of the heat and of the medians.", "Hydrogen's zero-point motion is large, and its effect on the force constants is left out. In our test, r²SCAN gave LiH 1.5 times its measured conductivity, and NaH 3 times a pressed pellet's.", "An element's sites are numbered in the order in which the structure lists them.", "The heat capacity and the diffusivity too are the vibrations' alone.", "Wavevectors q are in the reciprocal axes of the conventional cell.", "The values leave out spin–orbit coupling.", "The remaining notes are on the crystal's structure and ground state.", "Without a U, the gap in r²SCAN+rVV10 of a compound with moments on an open d shell can be several times too narrow.", "r²SCAN+rVV10 can choose the wrong magnetic order, or give one to a crystal that really has none."], "caution": "The crystal's structure or ground state is in some doubt; see the notes after the results.", "structure": {"cell": {"a": 10.945, "b": 6.753, "c": 4.479}, "sites": [["Cu", "4a", 0, 0, 0], ["H", "4c", -0.0051, 0.25, 0.4107], ["I", "4c", 0.2397, 0.25, 0.0245], ["O", "4c", 0.0254, 0.25, 0.2042], ["O", "4c", 0.3797, 0.25, 0.8098], ["O", "8d", 0.1592, 0.051, 0.8149]], "relaxed_in": "r²SCAN+rVV10", "starting_structure": "a measured one from the Crystallography Open Database"}, "values": {"conductivity_W_per_m_K": 3.4, "conductivity_by_axis_W_per_m_K": {"a": 3.0, "b": 5.2, "c": 2.0}, "isotopically_pure_conductivity_W_per_m_K": 3.4, "conductivity_in_100_nm_grains_W_per_m_K": 2.7, "conductivity_by_axis_within_one_100_nm_grain_W_per_m_K": {"a": 2.5, "b": 4.2, "c": 1.5}, "frequency_below_which_heat_is_carried_in_100_nm_grains_cm-1": {"50%": 62, "90%": 185}, "percent_of_heat_by_the_lowest_three_branches_in_100_nm_grains": 49, "lattice_thermal_diffusivity_mm2_per_s": 1.4, "isochoric_heat_capacity_MJ_per_m3_K": 2.43, "heat_carriers": {"median_free_path_nm": 15, "median_speed_km_per_s": 2.0, "median_lifetime_ps": 7.1, "percent_of_heat_capacity_that_carries_half_the_heat": 2.4}, "heat_carriers_along_the_best_direction": {"median_speed_km_per_s": 1.6, "median_lifetime_ps": 6.1, "percent_of_heat_capacity_that_carries_half_the_heat": 2.0}, "heat_carriers_along_the_worst_direction": {"median_speed_km_per_s": 1.2, "median_lifetime_ps": 12, "percent_of_heat_capacity_that_carries_half_the_heat": 0.54}, "frequency_below_which_heat_is_carried_cm-1": {"50%": 56, "90%": 167}, "percent_of_heat_by_frequency_cm-1": {"0 to 50": 43, "50 to 100": 34, "100 to 150": 11, "150 to 200": 4, "200 to 250": 2, "250 to 300": 1, "over 300": 5}, "percent_of_heat_by_branch": {"1": 22, "2": 19, "3": 15, "4": 5, "5": 5, "6": 2, "7 to 84": 31}, "modes_that_carry_the_most_heat": [{"branch": 3, "at": "q = (0, 1/7, 0)", "equivalent_wavevectors": 2, "frequency_cm-1": 32, "speed_km_per_s": 4.3, "lifetime_ps": 25, "percent_of_heat": 2.8}, {"branch": 2, "at": "q = (0, 1/7, 0)", "equivalent_wavevectors": 2, "frequency_cm-1": 20, "speed_km_per_s": 2.7, "lifetime_ps": 60, "percent_of_heat": 2.7}, {"branch": 3, "at": "q = (0, 0, 1/9)", "equivalent_wavevectors": 2, "frequency_cm-1": 21, "speed_km_per_s": 2.6, "lifetime_ps": 49, "percent_of_heat": 2.5}, {"branch": 3, "at": "q = (0, 1/7, 1/9)", "equivalent_wavevectors": 4, "frequency_cm-1": 41, "speed_km_per_s": 4.0, "lifetime_ps": 12, "percent_of_heat": 2.4}, {"branch": 1, "at": "q = (1/3, 1/7, 1/9)", "equivalent_wavevectors": 8, "frequency_cm-1": 26, "speed_km_per_s": 2.2, "lifetime_ps": 16, "percent_of_heat": 1.9}, {"branch": 2, "at": "q = (1/3, 0, 0)", "equivalent_wavevectors": 2, "frequency_cm-1": 28, "speed_km_per_s": 2.6, "lifetime_ps": 25, "percent_of_heat": 1.8}, {"branch": 1, "at": "q = (1/3, 0, 1/9)", "equivalent_wavevectors": 4, "frequency_cm-1": 21, "speed_km_per_s": 2.1, "lifetime_ps": 25, "percent_of_heat": 1.7}, {"branch": 2, "at": "q = (0, 1/7, 1/9)", "equivalent_wavevectors": 4, "frequency_cm-1": 26, "speed_km_per_s": 2.3, "lifetime_ps": 25, "percent_of_heat": 1.6}], "heat_capacity_weighted_anharmonic_linewidth_percent_of_frequency": 1.8, "cubic_forces_at_classical_thermal_displacements_percent_of_harmonic": 19, "four_phonon_percent_of_heat_carrying_phonons_scattering": 9, "tunnelling_percent_of_conductivity": 8}, "ground_state": {"method": "r²SCAN+rVV10", "program": "dft", "energy_above_hull_meV_per_atom": 0, "magnetic_order": "antiferromagnetic"}, "notes_on_the_results": {"notes": ["The isotopes' scattering is by Tamura's formula, with each atom's density of modes from our own sum over 11,904 wavevectors, in place of phono3py's widths.", "The four-phonon rates are our own sum of the golden rule. Beside the quartic constants, their amplitude has the cubic ones in second order, which cancel much of the quartic term where stiff bonds swing.", "Resonances, which the three-phonon rates already count, are subtracted from the four-phonon ones, and a rate that then falls below zero is set to zero.", "The conductivity along a may not be converged, since the mesh of phonons has no more wavevectors along a than the coarser one that checks it.", "The conductivity would be 9% higher without four-phonon scattering, and 1% lower in the relaxation-time approximation.", "Our own correction for the longest sound waves, which phono3py's mesh samples poorly, gives 10% of the conductivity.", "The grains' walls are taken to scatter every phonon. The conductivity in grains includes 0.26 W/(m K) of tunnelling, which was calculated again with the walls' scattering added to the modes' widths. The values by axis within one grain include tunnelling.", "Tunnelling isn't calculated again for the mean values without four-phonon scattering and with one isotope of each element, but is held at 0.26 W/(m K).", "By the fitted force constants, the lowest optical mode at Γ is 59 cm⁻¹, with 81% of its kinetic energy on Cu and 18% on O (12% on O3); and the lowest mode of the waves that double the cell, at q = (1/2, 0, 0), is 31 cm⁻¹, moving the atoms mostly along c, with 51% of its kinetic energy on I, 27% on O (13% on O3) and 21% on Cu. Under 40 cm⁻¹ the fit can be off by tens of cm⁻¹, and can hide a weak instability. A mode can be low because its atoms are heavy, so these shares needn't show which atom is held most loosely.", "A separate calculation of its harmonic spectrum, by frozen waves, found no imaginary mode at its own wavevectors.", "The remaining notes are on the crystal's structure and ground state.", "Its cell's c ends 6% shorter than in the measured structure from which it began. The calculation leaves out thermal and zero-point expansion."]}, "run_times": {"this_property": ["Drawing of randomly displaced supercells: 3 s on 4 vCPUs (Intel Xeon).", "r²SCAN+rVV10 single point, 54 runs (spin-polarised): from 25 s (84 atoms, 2×2×2 k-mesh) to 2.5 min (140 atoms, 12 k-points) on 16 vCPUs (AMD EPYC), summing to 52 min.", "PBEsol+U single point, 2 runs (28 atoms, 36 k-points, spin-polarised): 23 to 24 s each on 4 vCPUs (AMD EPYC).", "PBEsol+U search for the lowest filling of the orbitals (28 atoms, 8 k-points, spin-polarised, light settings): 24 s on 4 vCPUs (AMD EPYC).", "PBEsol+U relaxation, 2 runs (28 atoms, spin-polarised): 21 s (120 k-points, 2 steps) and 31 s (36 k-points, 11 steps) on 16 vCPUs (AMD EPYC).", "PBEsol+U single point with band energies, 3 runs (28 atoms, 120 k-points, spin-polarised): from 26 s (bands at 35 k-points) to 41 s (bands at 90 k-points) on 16 vCPUs (AMD EPYC), summing to 98 s.", "PBEsol+U DFPT permittivity and Born charges with their ground state (28 atoms, 48 k-points, further k-points of its own for the field's response, spin-polarised): 77 s on 16 vCPUs (AMD EPYC).", "phono3py and our own script, phonon Boltzmann transport with three-phonon scattering and randomly sampled four-phonon processes, after a fit of force constants to given forces (28 atoms, 189 three-phonon q-points): 31 min on 16 vCPUs (AMD EPYC).", "Together these used 23 vCPU-hours."]}}